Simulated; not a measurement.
{"material": "amorphous Al₅₆B₄₄ oxynitride with 10% N", "family": "silicate glasses and oxynitrides", "design": {"base": "Al", "second": "B", "second_percent": 44, "third": null, "third_percent": 0, "fourth": null, "fourth_percent": 0, "nitrogen": 10}, "nominal_atomic_percent": {"Al": 23.06, "B": 18.12, "N": 5.88, "O": 52.94}, "method": "One cell of this glass, which learned potentials quenched from the melt and DFT then relaxed. One cell's values scatter about the glass's. Springs kept the hot anions from pairing. So fast a quench leaves more disorder than a real glass has, and the composition may really crystallise or unmix. VASP then calculated the cells in r²SCAN+rVV10 at one k-point, without spin. A cell counts as relaxed if no force is over 0.15 eV/Å. A learned potential proposes how the ions follow a strain or a field, and directions in which it slides are pinned. That can leave one cell's modulus a fifth too high. The moduli are Voigt's averages, an upper bound. Neighbours are counted within 1.32 times the cation's usual distance to its three nearest anions, and their means are over the cations. The mean bond length averages each kind of bond's median. The formation energy is from the elements' crystals and molecules, whose runs had their own cutoff and k-meshes, with no correction. The electrons' responses are plain r²SCAN's. The spectrum is of independent electrons on a finer mesh, with the empty bands raised by HSE06's shift. Tauc's line is fitted where α is 30,000 to 200,000 per cm, and no gap is given where it ends well below the cells' lowest transitions. The index is at 633 nm, from ε∞ in a finite field, with that spectrum's dispersion.", "check_against_measurements": {"summary": "Against measurements on dense films and bulk glasses of oxides and oxynitrides, this method's mean error, and its root-mean-square error in a change, were: density 1% low and 5% (45 cases); Young's modulus 18% low and 21% (29 cases); index 1% high and 3% (34 cases); dielectric constant κ 3% low and 37% (76 cases); Tauc gap 13% low and 23% (31 cases, and 1 with no value). Over amorphous materials of all sorts, they were 1% high and 2% for 50 bond lengths, and 1% high and 13% for 53 coordination numbers. No formation energy or thermal conductivity was compared.", "properties": {"density": {"bar": "met", "least_change_taken_as_resolved": "12%"}, "Young's modulus": {"bar": "missed, with an error in a change of 21% (23% among films), against a bar of 11% and 64% for predicting no change", "least_change_taken_as_resolved": "26%"}, "refractive index": {"bar": "missed, with an error in a change of 4.1% among films, against a bar of 3.5% and 19% for predicting no change", "least_change_taken_as_resolved": "7%"}, "dielectric constant κ": {"bar": "missed, with an error in a change of 37% (45% among films), against a bar of 15% and 90% for predicting no change", "least_change_taken_as_resolved": "45%"}, "Tauc gap": {"bar": "missed, with an error in a change of 23%, against a bar of 9% and 39% for predicting no change", "least_change_taken_as_resolved": "26%"}, "mean bond length": {"bar": "missed, with an error in a change of 2.7% among films, against a bar of 2% and 22% for predicting no change", "least_change_taken_as_resolved": "4%"}, "mean coordination number": {"bar": "missed, with an error in a change of 13% (15% among films), against a bar of 10% and 69% for predicting no change", "least_change_taken_as_resolved": "17%"}}}, "atoms_in_the_cell": {"Al": 24, "B": 18, "N": 6, "O": 54}, "density_g_per_cm3": 2.608, "youngs_modulus_gpa": 113.855, "mean_coordination": 3.976, "mean_bond_length_angstrom": 1.687, "formation_energy_ev_per_atom": -2.705, "bulk_modulus_gpa": 80.768, "shear_modulus_gpa": 45.0, "failures": [], "structure_from_the_learned_potential": {"cubic_cell_side_angstrom": 10.49, "positions_angstrom": {"Al": [[3.549, 5.497, 7.42], [7.004, 6.189, 3.553], [5.924, 4.351, 5.244], [0.587, 6.859, 6.559], [8.147, 5.061, 6.645], [6.222, 7.177, 6.903], [8.747, 8.579, 2.758], [0.995, 2.094, 5.161], [8.879, 7.863, 5.528], [5.207, 5.302, 10.29], [9.699, 4.368, 9.655], [1.345, 1.57, 9.108], [5.571, 2.007, 0.041], [4.366, 6.182, 2.586], [5.648, 1.048, 5.379], [1.392, 0.658, 1.731], [4.203, 1.399, 8.208], [5.712, 3.403, 2.33], [1.379, 8.693, 8.824], [3.883, 8.599, 7.706], [4.561, 0.223, 2.591], [3.872, 9.746, 0.249], [1.503, 9.288, 5.602], [1.726, 4.943, 4.876]], "B": [[10.041, 3.076, 7.653], [1.961, 5.173, 9.799], [0.166, 8.544, 1.058], [7.858, 1.851, 1.438], [10.442, 6.741, 9.519], [7.847, 2.773, 4.706], [3.433, 7.046, 10.132], [2.037, 7.173, 4.1], [7.67, 6.336, 9.3], [3.612, 3.108, 5.835], [0.94, 3.141, 2.979], [1.866, 3.262, 0.733], [8.219, 4.252, 1.692], [6.112, 8.475, 1.992], [8.808, 0.754, 3.446], [6.638, 9.504, 6.927], [3.143, 0.719, 6.246], [5.739, 3.72, 8.065]], "N": [[1.916, 0.554, 5.606], [4.143, 1.838, 6.165], [0.63, 5.45, 9.845], [5.451, 4.831, 3.414], [3.288, 8.408, 9.598], [4.032, 6.403, 0.75]], "O": [[2.868, 6.067, 9.125], [8.966, 3.882, 0.639], [7.357, 8.821, 1.752], [0.454, 7.963, 10.315], [2.899, 6.153, 3.638], [7.5, 3.064, 2.197], [1.542, 1.949, 0.456], [3.02, 0.024, 1.694], [5.44, 3.76, 0.588], [0.293, 7.324, 8.25], [5.093, 10.472, 4.169], [2.709, 2.241, 8.333], [5.079, 1.781, 1.952], [7.357, 6.284, 7.943], [7.438, 8.519, 6.342], [8.72, 1.776, 4.395], [9.142, 4.136, 7.87], [3.76, 10.366, 7.238], [2.523, 4.024, 10.319], [5.751, 8.826, 7.761], [0.504, 3.803, 4.074], [8.73, 1.049, 2.096], [6.618, 0.302, 6.613], [8.111, 4.038, 5.084], [10.469, 2.715, 8.931], [5.602, 2.492, 8.682], [4.439, 6.971, 7.037], [6.7, 6.197, 10.201], [6.61, 6.042, 5.501], [4.258, 4.316, 6.072], [6.435, 2.521, 4.71], [9.366, 6.285, 6.226], [9.003, 6.289, 9.669], [10.424, 8.572, 5.88], [4.912, 4.745, 8.556], [1.909, 5.474, 6.634], [1.526, 3.797, 1.942], [7.996, 5.391, 2.308], [5.084, 9.305, 1.52], [0.429, 9.861, 1.243], [2.436, 3.264, 5.182], [8.208, 7.451, 3.978], [2.275, 8.476, 4.197], [10.069, 7.808, 1.994], [0.948, 6.55, 4.688], [5.748, 7.374, 2.792], [10.467, 2.57, 6.509], [1.176, 10.383, 8.971], [2.167, 8.409, 7.064], [4.512, 0.665, 9.878], [7.234, 1.547, 0.318], [0.966, 1.754, 3.134], [9.039, 9.985, 3.809], [6.577, 3.924, 7.023]]}}, "structure_relaxed_by_dft": {"cubic_cell_side_angstrom": 10.446, "positions_angstrom": {"Al": [[3.525, 5.488, 7.365], [6.978, 6.168, 3.549], [5.902, 4.336, 5.219], [0.581, 6.84, 6.531], [8.101, 5.051, 6.626], [6.193, 7.163, 6.878], [8.754, 8.522, 2.748], [0.964, 2.097, 5.119], [8.832, 7.842, 5.52], [5.15, 5.273, 10.254], [9.652, 4.329, 9.636], [1.32, 1.542, 9.058], [5.534, 1.997, 0.04], [4.344, 6.165, 2.581], [5.642, 1.047, 5.368], [1.384, 0.646, 1.732], [4.179, 1.394, 8.16], [5.677, 3.38, 2.336], [1.355, 8.643, 8.784], [3.855, 8.571, 7.668], [4.55, 0.198, 2.61], [3.859, 9.706, 0.255], [1.476, 9.265, 5.575], [1.709, 4.943, 4.82]], "B": [[9.973, 3.055, 7.622], [1.976, 5.128, 9.74], [0.204, 8.473, 1.082], [7.838, 1.853, 1.422], [10.412, 6.679, 9.495], [7.824, 2.769, 4.677], [3.405, 7.03, 10.086], [1.999, 7.17, 4.063], [7.629, 6.307, 9.288], [3.59, 3.106, 5.784], [0.927, 3.144, 2.946], [1.897, 3.228, 0.716], [8.21, 4.232, 1.721], [6.123, 8.432, 1.961], [8.804, 0.751, 3.421], [6.614, 9.49, 6.934], [3.12, 0.727, 6.196], [5.71, 3.715, 8.028]], "N": [[1.89, 0.571, 5.566], [4.124, 1.839, 6.114], [0.644, 5.39, 9.807], [5.424, 4.821, 3.403], [3.261, 8.386, 9.551], [3.984, 6.39, 0.756]], "O": [[2.858, 6.046, 9.065], [8.973, 3.823, 0.687], [7.38, 8.747, 1.716], [0.488, 7.896, 10.294], [2.872, 6.133, 3.631], [7.464, 3.051, 2.21], [1.542, 1.917, 0.443], [3.008, 10.445, 1.712], [5.405, 3.74, 0.595], [0.276, 7.278, 8.222], [5.116, 10.384, 4.179], [2.669, 2.215, 8.259], [5.049, 1.76, 1.969], [7.323, 6.273, 7.925], [7.401, 8.503, 6.324], [8.702, 1.771, 4.371], [9.078, 4.118, 7.855], [3.742, 10.318, 7.19], [2.559, 3.983, 10.251], [5.726, 8.8, 7.764], [0.471, 3.821, 4.023], [8.712, 1.041, 2.071], [6.604, 0.337, 6.627], [8.08, 4.035, 5.058], [10.394, 2.673, 8.9], [5.564, 2.487, 8.642], [4.413, 6.962, 6.978], [6.64, 6.172, 10.175], [6.587, 6.026, 5.484], [4.237, 4.312, 6.04], [6.409, 2.515, 4.684], [9.32, 6.265, 6.204], [8.961, 6.242, 9.672], [10.361, 8.556, 5.876], [4.885, 4.743, 8.514], [1.892, 5.454, 6.582], [1.579, 3.773, 1.927], [7.987, 5.38, 2.318], [5.102, 9.283, 1.496], [0.426, 9.8, 1.256], [2.417, 3.261, 5.114], [8.177, 7.428, 3.972], [2.24, 8.476, 4.151], [10.095, 7.723, 2.037], [0.913, 6.548, 4.657], [5.733, 7.348, 2.776], [10.4, 2.579, 6.466], [1.108, 10.322, 8.908], [2.143, 8.357, 7.019], [4.472, 0.671, 9.833], [7.204, 1.559, 0.303], [0.937, 1.75, 3.112], [9.051, 9.936, 3.781], [6.556, 3.912, 6.991]]}}, "run_times": ["melt and quench on the learned potential PET-MAD-S 1.6 (with VASP's single points, to correct its pressure), 6 runs (102 atoms): 5,255 to 8,296 s each on 4 vCPUs (AMD EPYC).", "r²SCAN+rVV10 relaxation in VASP, 6 runs (102 atoms): 295 to 498 s each on 16 vCPUs (AMD EPYC).", "r²SCAN response to a field in VASP, 4 runs (102 atoms): 407 to 1,092 s each on 16 vCPUs (AMD EPYC, Intel Xeon).", "r²SCAN+rVV10 force constants in VASP, 4 runs (102 atoms): 540 to 730 s each on 16 vCPUs (AMD EPYC).", "r²SCAN+rVV10 elastic constants in VASP, 6 runs (102 atoms): 583 to 1,322 s each on 16 vCPUs (AMD EPYC).", "HSE06 levels in VASP, 4 runs (102 atoms): 68 to 145 s each on 16 vCPUs (AMD EPYC, Intel Xeon).", "r²SCAN optical spectrum in VASP, 4 runs (102 atoms): 299 to 715 s each on 16 vCPUs (AMD EPYC, Intel Xeon)."]}